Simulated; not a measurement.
{"formula": "YbRh", "space_group": "Pm-3m", "property": "magnetic ground state among collinear orders", "method": {"name": "r²SCAN", "program": "dft", "known_error": "On compounds of Ce, Yb and the actinides in our tests, it told rightly whether a magnet has a net moment or is an antiferromagnet in 29 of 41, and gave moments to 30 of 43 that have no magnetic order."}, "notes": ["The moments are spins alone, and a site's is that within a sphere whose radius is about 0.4 of its atom's shortest bond.", "The values with spin–orbit coupling rest on a further run, with no atom moved and the spins started along c. All the others leave it out.", "r²SCAN binds trivalent Yb too weakly, by about 0.6 eV for each Yb atom beyond its usual error, and divalent YbCl₂ by 0.4, in our tests against measurement. It also puts Yb's filled 4f levels too high, which narrows the gap of a compound of divalent Yb or closes it.", "r²SCAN can give a metal moments that are too large, or that the real one lacks, and can choose the wrong order."], "caution": "Some of these results are doubtful; see the notes after them.", "values": {"magnetic_order": "ferromagnetic", "kind_of_order_is_decided_in_this_method": true, "net_moment_μB_per_formula_unit": 0.58, "magnetisation_T": 0.18, "site_moments_μB": {"Yb": 0.55}, "spin_polarisation_at_fermi_level_percent": -82, "with_spin_orbit": {"sizes_of_spin_moments_μB": {"Yb": 0.45}, "net_spin_moment_μB_per_formula_unit": 0.47}, "without_it_on_the_same_k_points": {"sizes_of_spin_moments_μB": {"Yb": 0.55}, "net_spin_moment_μB_per_formula_unit": 0.58}, "list_of_orders": [{"order": "parallel spins", "energy_meV_per_magnetic_atom": 0}, {"order": "spins opposed in 1/3 of the Yb–Yb pairs at 3.36 Å", "energy_meV_per_magnetic_atom": 5.7}, {"order": "spins opposed in 2/3 of the Yb–Yb pairs at 3.36 Å", "energy_meV_per_magnetic_atom": 16.8}, {"order": "spins opposed in all of the Yb–Yb pairs at 3.36 Å", "energy_meV_per_magnetic_atom": 78}]}, "structure": {"cell": {"a": 3.361}, "sites": [["Yb", "1a", 0, 0, 0], ["Rh", "1b", 0.5, 0.5, 0.5]], "relaxed_in": "r²SCAN", "starting_structure": "a calculated one from the Materials Project"}, "ground_state": {"method": "r²SCAN", "program": "dft", "energy_above_hull_meV_per_atom": 0}, "notes_on_the_results": {"notes": ["By their coarse meshes of k-points, the list's energies can be several meV off.", "The polarisation is averaged over about 0.1 eV, and is negative since it favours the minority spin.", "This is the lowest state found from six collinear starts. The list's distances and energies, per Yb, are from rougher runs with fewer k-points, on the structure relaxed from parallel spins. With the full k-points, and relaxed only where that promised a gain, the best other state lies 5.9 meV per Yb higher. The list leaves out the state without moments, which lies at +116."]}}